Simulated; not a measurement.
{"formula": "Li2Nb(PO4)2", "space_group": "Pnnm", "property": "magnetic ground state among collinear orders", "method": {"name": "r²SCAN", "program": "dft", "known_error": "On insulators without a U in our tests, it told rightly whether a magnet has a net moment or is an antiferromagnet in 124 of 135, missed measured ordered moments by 0.4 μB on average, and gave an order to 9 of 22 that really have none. Its competing phases and elements may have used any of our builds. Put on one zero, their energies agreed within 0.13 meV per atom in nine of ten, but about one magnetic run in fifty ended in another state."}, "notes": ["The moments are spins alone, and a site's is that within a sphere whose radius is about 0.4 of its atom's shortest bond. That holds only a third to three quarters of a 4d or 5d ion's spin."], "caution": "Some of these results are doubtful; see the notes after them.", "values": {"magnetic_order": "antiferromagnetic", "kind_of_order_is_decided_in_this_method": true, "net_moment_μB_per_formula_unit": 0.0, "site_moments_μB": {"Nb": [0.48, -0.48]}, "list_of_orders": [{"order": "the ground state's order (spins opposed in all of the Nb–Nb pairs at 5.21 Å and half at 6.19 Å)", "energy_meV_per_magnetic_atom": -9.2}, {"order": "parallel spins", "energy_meV_per_magnetic_atom": 0}, {"order": "spins opposed in none of the Nb–Nb pairs at 5.21 Å and half at 6.19 Å", "energy_meV_per_magnetic_atom": 1.2}, {"order": "spins opposed in none of the Nb–Nb pairs at 5.21 Å and all at 6.19 Å", "energy_meV_per_magnetic_atom": 2.3}]}, "structure": {"cell": {"a": 7.88, "b": 7.99, "c": 5.209}, "sites": [["Li", "4g", 0.076, 0.3597, 0], ["Nb", "2a", 0, 0, 0], ["P", "4g", 0.296, 0.6965, 0], ["O", "4g", 0.1551, 0.5716, 0], ["O", "4g", 0.2213, 0.8782, 0], ["O", "8h", 0.0917, 0.1802, 0.2579]], "relaxed_in": "r²SCAN", "starting_structure": "a calculated one from the Alexandria database"}, "ground_state": {"method": "r²SCAN", "program": "dft", "energy_above_hull_meV_per_atom": 46}, "notes_on_the_results": {"notes": ["By their coarse meshes of k-points, the list's energies can be several meV off.", "Spins are opposed in all of the Nb–Nb pairs at 5.21 Å and in half at 6.19 Å. The spins form (001) layers 2.6 Å apart, two up and two down.", "This is the lowest state found from five collinear starts. The list's distances and energies, per Nb, are from rougher runs with fewer k-points, on the structure relaxed from parallel spins. With the full k-points, and relaxed only where that promised a gain, this state lies 9.2 meV per Nb below parallel spins. Relaxing this order promised next to no gain, so its structure is the one to which the parallel start relaxed. The list leaves out the state without moments, which lies at +401.", "Without a U, the gap in r²SCAN of a compound with moments on an open d shell can be several times too narrow."]}}